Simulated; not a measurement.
{"formula": "Mg2Pt4Cu3", "space_group": "C2/m", "property": "Bader charges", "method": {"name": "r²SCAN, with Bader's analysis of the density", "program": "our DFT code", "known_error": "In our tests on over 100 crystals, our DFT code's and VASP's mean charges of an element differed by 0.01 e in the median, and by about 0.3 e at most, in perchlorates, where our DFT code's match a calculation with all the electrons."}, "notes": ["Sites are numbered by element in the order of the structure's list, and are given only where an element's atoms differ by 0.05 e or more.", "A Bader charge is not an oxidation state: in a salt it's usually smaller, and in an alloy it also counts how the atoms share the space.", "Our own script averages the atoms' charges, and gives any maximum of the density on a bond between two like atoms of a non-metal or metalloid to those atoms.", "Electrons between the atoms, as in an electride, count as an atom's unless the density has a maximum there.", "The values leave out spin–orbit coupling."], "structure": {"cell": {"a": 8.4, "b": 3.934, "c": 8.102, "beta": 107.29}, "sites": [["Mg", "4i", 0.3263, 0, 0.777], ["Pt", "4i", 0.014, 0, 0.3397], ["Pt", "4i", 0.3374, 0, 0.1123], ["Cu", "2a", 0, 0, 0], ["Cu", "4i", 0.3432, 0, 0.4468]], "relaxed_in": "r²SCAN", "starting_structure": "a calculated one from the Alexandria database"}, "values": {"mean_charges_e": {"Mg": 1.63, "Pt": -0.91, "Cu": 0.13}, "charges_of_unlike_sites_e": {"Cu1": 0.18, "Cu2": 0.1}, "mean_basin_volumes_Å3": {"Mg": 5.0, "Pt": 20.3, "Cu": 12.2}}, "ground_state": {"method": "r²SCAN", "program": "our DFT code", "energy_above_hull_meV_per_atom": 59, "magnetic_order": "none"}, "run_times": {"this_property": ["Our DFT code, r²SCAN single point with Bader charges (9 atoms, 768 k-points): 18 s on 16 vCPUs (AMD EPYC)."]}}